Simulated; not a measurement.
{"formula": "Li2CrO4", "space_group": "R-3", "property": "Seebeck coefficient against doping and temperature", "of": {"carriers": "electrons"}, "method": {"name": "Boltzmann equation at a constant relaxation time, on r²SCAN's bands with spin–orbit coupling", "program": "The DFT code and BoltzTraP2 26.3.1", "known_error": "In our only tests with gaps over 1 eV in r²SCAN, on three oxides and TiCoSb, whose gaps reach 2.2 eV, it fell short of all 14 measured coefficients, typically by a third."}, "notes": ["BoltzTraP2 interpolated the bands from 19 k-points that symmetry leaves distinct, and misses further points near the edges by about 3 meV.", "Each mass is that of one parabolic band with as many electrons and the same conductivity or Seebeck coefficient.", "The values without an axis are for grains of all orientations side by side.", "While one sign of carrier conducts, the coefficient depends on how the relaxation time changes with energy, and not on its length. The second set of values has scattering in proportion to the density of states, which in doped crystals missed measurements by more, nearly always falling short, and sometimes had the wrong sign.", "Doping only moves the Fermi level in the static crystal's bands, which is crude at 10²¹ per cm³. Phonon drag and polarons are left out, and whether the crystal can be so doped or so heated isn't calculated.", "The remaining notes are on the crystal's structure and ground state.", "In a chromate or an alkali metal's vanadate, the gap in r²SCAN can be too wide, as four were by 15 to 23% in our tests."], "caution": "Some of these results are doubtful; see the notes after them.", "values": {"net_doping_per_cm3": [1e+18, 1e+19, 1e+20, 1e+21], "seebeck_coefficient_microvolt_per_K": {"300 K": [-810, -612, -413, -217], "600 K": [-863, -664, -466, -267], "900 K": [-886, -688, -490, -290]}, "seebeck_coefficient_with_scattering_by_density_of_states_microvolt_per_K": {"300 K": [-789, -591, -393, -203], "600 K": [-858, -660, -462, -264], "900 K": [-884, -685, -487, -288]}, "seebeck_coefficient_by_axis_microvolt_per_K": {"a": {"300 K": [-807, -609, -411, -215], "600 K": [-859, -661, -462, -263], "900 K": [-883, -685, -486, -287]}, "c": {"300 K": [-816, -618, -420, -223], "600 K": [-871, -673, -474, -276], "900 K": [-893, -695, -496, -297]}}, "conductivity_over_relaxation_time_1e18_per_ohm_m_s": {"300 K": [0.00077, 0.0077, 0.077, 0.7], "600 K": [0.00046, 0.0046, 0.046, 0.44], "900 K": [0.00033, 0.0033, 0.033, 0.32]}, "conductivity_over_relaxation_time_by_axis_1e18_per_ohm_m_s": {"a": {"300 K": [0.00084, 0.0083, 0.083, 0.75], "600 K": [0.00049, 0.0049, 0.048, 0.46], "900 K": [0.00035, 0.0035, 0.035, 0.33]}, "c": {"300 K": [0.00065, 0.0065, 0.065, 0.59], "600 K": [0.00041, 0.0041, 0.041, 0.4], "900 K": [0.00031, 0.0031, 0.031, 0.3]}}, "fermi_level_above_the_conduction_band_bottom_eV": {"300 K": [-0.2, -0.14, -0.08, -0.02], "600 K": [-0.45, -0.33, -0.21, -0.09], "900 K": [-0.71, -0.53, -0.35, -0.17]}, "conductivity_mass_in_electron_masses": {"300 K": [36, 36, 37, 40], "600 K": [61, 61, 61, 64], "900 K": [84, 84, 84, 87]}, "seebeck_mass_in_electron_masses": {"300 K": [12, 12, 12, 11], "600 K": [8.7, 8.7, 8.7, 8.4], "900 K": [7.0, 7.0, 7.0, 6.8]}, "highest_power_factor_over_relaxation_time_1e10_W_per_m_K2_s": {"300 K": 3.3, "600 K": 3.1, "900 K": 2.7}, "doping_at_that_power_factor_per_cm3": {"300 K": 1e+21, "600 K": 1e+21, "900 K": 1e+21}, "seebeck_coefficient_at_that_power_factor_microvolt_per_K": {"300 K": -217, "600 K": -267, "900 K": -290}, "gap_of_these_bands_eV": 3.21}, "structure": {"cell": {"a": 13.947, "c": 9.311}, "sites": [["Li", "18f", 0.0164, 0.2086, 0.0853], ["Li", "18f", 0.0183, 0.2127, 0.4173], ["Cr", "18f", 0.0135, 0.2104, 0.7503], ["O", "18f", 0.0044, 0.3231, 0.751], ["O", "18f", 0.0767, 0.2056, 0.8963], ["O", "18f", 0.0806, 0.2088, 0.6062], ["O", "18f", 0.1035, 0.216, 0.2516]], "relaxed_in": "r²SCAN", "starting_structure": "a measured one from the Crystallography Open Database"}, "ground_state": {"method": "r²SCAN", "program": "dft", "energy_above_hull_meV_per_atom": 0, "magnetic_order": "none"}, "notes_on_the_results": {"notes": ["The electrons are so heavy that they may hop rather than move in bands, which the calculation assumes.", "The bands have a gap of 3.21 eV, against a gap of 3.22 eV without spin–orbit coupling.", "Within 0.3 eV of their bottom, the conduction bands have minima at the zone-boundary point k = (0.5, 0, 0.5) (one valley), at the zone-boundary point k = (0.5, 0.5, 0) (one valley, 0.03 eV higher), at the zone-boundary point k = (0.5, 0.5, 0) (one valley, 0.04 eV higher), at a point near k = (0.65, −0.63, 0.02) (one valley, 0.08 eV higher) and further off at other points. Here k is in the reciprocal axes of the conventional cell. Valleys with a barrier of under 15 meV between them count as one.", "The highest power factor is sought among the dopings of 10¹⁷ to 10²¹ per cm³ that give the coefficient the carriers' own sign, and leave the Fermi level within 0.5 eV of the gap. At 300, 600 and 900 K it is still rising at one of those limits."]}, "run_times": {"this_property": ["r²SCAN+SOC single point with band energies, 2 runs (42 atoms, 3×3×3 k-mesh): 21 s (bands at 19 k-points) and 21 s (bands at 32 k-points) on 16 vCPUs.", "BoltzTraP2, band interpolation and Boltzmann transport (42 atoms, 33 bands, 19 irreducible k-points): 8 s on 4 vCPUs (AMD EPYC).", "BoltzTraP2, band interpolation and search for valleys (42 atoms, 33 bands, 19 irreducible k-points): 3 s on 4 vCPUs (AMD EPYC).", "Together these used 12 vCPU-minutes."]}}